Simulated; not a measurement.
{"material": "amorphous Sb₂₅Ge₁₉Se₅₆", "nominal_atomic_percent": {"Ge": 19.0, "Sb": 25.0, "Se": 56.0}, "how_its_cells_were_made": "A learned potential (a NEP) cooled 6 melts of about 100 atoms (starting temperature 1200 K) at 0.7 K/ps, under 0.3 GPa, and another, PET-MAD, annealed them. VASP, in r²SCAN+rVV10 without spin, then relaxed each glass's atoms and volume at 0 K. The melts were cooled under a load, which was chosen to bring six trial glasses near their measured densities. So fast a quench leaves more disorder than a real glass has, and the composition may really crystallise or unmix.", "cell": "Number 5 of 6. One cell's values scatter about the glass's.", "atoms_in_the_cell": {"Ge": 19, "Sb": 24, "Se": 55}, "structure": {"method": "A learned potential's quench, last relaxed in r²SCAN+rVV10 by our DFT code.", "cubic_cell_side_angstrom": 14.325, "positions_angstrom": {"Ge": [[12.14, 13.65, 9.84], [0.99, 8.65, 12.01], [11.82, 2.87, 0.33], [0.54, 10.83, 1.16], [10.97, 1.28, 12.02], [14.19, 0.3, 5.95], [3.65, 6.2, 11.06], [5.9, 7.47, 2.99], [5.3, 11.67, 7.9], [0.94, 12.17, 12.33], [3.38, 13.96, 14.29], [9.31, 1.3, 2.23], [6.3, 0.08, 1.07], [1.94, 12.7, 4.12], [12.31, 5.88, 6.2], [9.5, 12.61, 7.48], [3.41, 9.96, 5.95], [0.41, 5.43, 11.52], [6.7, 7.17, 14.04]], "Sb": [[7.11, 8.09, 10.55], [3.55, 9.68, 9.95], [3.15, 5.92, 5.91], [4.92, 0.82, 7.84], [14.17, 3.9, 3.89], [1.24, 2.67, 8.76], [7.8, 4.58, 10.75], [12.02, 12.53, 3.36], [12.72, 6.28, 0.61], [14.16, 8.63, 3.6], [10.47, 8.98, 6.77], [10.41, 2.82, 7.54], [5.78, 10.41, 0.98], [8.56, 9.94, 8.81], [1.84, 1.94, 3.33], [10.24, 13.39, 1.0], [8.35, 13.06, 11.22], [7.34, 3.39, 5.0], [10.53, 0.36, 5.93], [0.45, 0.43, 11.83], [11.02, 10.12, 10.29], [9.2, 9.17, 3.24], [4.03, 3.74, 2.93], [4.27, 2.52, 11.33]], "Se": [[1.98, 8.18, 6.64], [8.77, 7.67, 5.33], [4.2, 14.17, 2.2], [7.82, 2.98, 7.47], [13.47, 11.18, 13.45], [10.7, 4.31, 5.46], [3.51, 3.99, 9.27], [6.97, 6.12, 8.84], [1.18, 7.04, 9.95], [7.25, 2.22, 1.41], [10.67, 3.24, 2.36], [5.15, 11.66, 10.3], [13.93, 3.95, 0.56], [5.58, 6.65, 5.22], [11.96, 11.64, 8.32], [12.84, 6.65, 12.38], [0.52, 7.55, 1.27], [5.66, 9.54, 6.86], [6.24, 1.41, 10.02], [2.41, 5.78, 3.44], [6.69, 13.39, 7.05], [1.81, 1.33, 13.87], [0.37, 13.08, 2.12], [6.59, 9.79, 3.45], [5.72, 4.52, 12.36], [7.7, 6.38, 1.98], [2.29, 5.13, 12.9], [13.76, 3.52, 10.53], [2.23, 0.46, 9.93], [1.1, 10.74, 10.35], [8.68, 0.78, 12.75], [10.66, 3.65, 12.79], [5.47, 14.27, 13.16], [4.93, 2.61, 5.47], [7.7, 9.5, 13.93], [9.77, 11.34, 4.54], [3.58, 8.74, 12.35], [11.58, 6.97, 8.15], [2.06, 1.25, 5.9], [9.66, 14.32, 9.33], [8.4, 0.85, 4.45], [10.49, 11.89, 12.12], [12.92, 1.5, 4.29], [8.81, 6.71, 12.0], [12.32, 0.59, 14.22], [3.03, 11.99, 7.23], [2.87, 11.73, 13.68], [13.11, 0.93, 8.03], [12.47, 10.11, 2.21], [0.05, 4.7, 6.46], [2.87, 10.32, 3.67], [12.09, 7.11, 4.15], [4.4, 7.95, 1.23], [7.6, 12.64, 1.88], [14.3, 12.28, 5.76]]}}, "density": {"method": "The volume that VASP's r²SCAN+rVV10 gave after the learned potential's quench.", "known_error": "It was about 4% under the measured density in 32 chalcogenide glasses and films.", "g_per_cm3": 4.88}, "thermal_conductivity": {"method": "Calculated by the harmonic theory of Allen and Feldman, in r²SCAN+rVV10 without spin, by our plane-wave PAW DFT code. That relaxed the cell's atoms again at its volume, to 0.003 eV/Å, and found its force constants by perturbation theory, at 300 eV and Γ. They were interpolated to 4×4×4 wavevectors, with the long-ranged forces of the Born charges. A mode's diffusivity sums its couplings to the others by the heat flux, and we gave that sum's delta function a Gaussian's standard deviation of 0.36 meV, which is four spacings of the lower half of the modes. The modes have Bose–Einstein statistics, and the structure is frozen at every temperature. Anharmonicity, the long free paths of sound waves, any electrons' heat and a film's interfaces are left out.", "known_error": "It usually reads low, and it failed its check on changes. For about 35 chalcogenide glasses and films at room temperature, it gave a median of about 0.75 of the measured value, and 0.6 to 1.15 for eight in ten. Most bulk selenides read about 0.7, as did Ge₂Sb₂Te₅, the best-measured film, while one laboratory's films and two Te-rich glasses mostly read high. It followed the changes among bulk Ge–Ga–Se glasses, but among like tellurides it did worse than assuming none. Other temperatures are unchecked, and many such glasses soften or crystallise below 600 K.", "cautions": ["Some of these results are doubtful; see the notes after them."], "at_300_k_w_per_m_k": 0.166, "along_x_y_and_z_at_300_k_w_per_m_k": [0.173, 0.17, 0.154], "by_temperature_w_per_m_k": {"100 K": 0.151, "150 K": 0.16, "200 K": 0.163, "250 K": 0.165, "300 K": 0.166, "400 K": 0.167, "500 K": 0.167, "600 K": 0.167}, "notes_on_the_results": {"cautions": ["In this cell, some interpolated modes away from Γ are imaginary, and are left out.", "In this cell, halving or doubling the Gaussian changes the value at 300 K by 24%.", "In this cell, halving or doubling the Gaussian changes the value at 100 K by 26%."]}}, "dielectric_response": {"method": "Perturbation theory in r²SCAN+rVV10 by our DFT code, on one shifted k-point, with the ions' part from the harmonic modes at Γ. One soft mode can dominate that part in a cell.", "known_error": "These weren't checked against measurements, and defect levels in a quenched cell's gap can inflate them. In 99 chalcogenide cells the electronic constant was a median 6% above that of a method in VASP, and the static one 9%. In this cell, the program warned that the k-points may be too few for this response.", "electronic_dielectric_constant": 11.2, "static_dielectric_constant": 59.3, "mean_born_charges_e": {"Ge": 2.43, "Sb": 2.08, "Se": -1.75}}, "run_times": ["r²SCAN+rVV10 relaxation, perturbation theory with a field and Allen–Feldman sums in our DFT code (98 atoms): 1,039 s on 16 vCPUs (AMD EPYC)."]}